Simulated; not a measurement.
{"formula": "MoTeO6", "space_group": "R-3", "property": "point defect", "of": {"defect": "O vacancy"}, "method": {"name": "DD-RSH-CAM supercell at one k-point, with the atoms held where r²SCAN left them after a search in PBEsol, and corrected for its size", "program": "VASP 6.6.1, with our DFT code for the band gap and the permittivities, and pydefect 0.10.1 for the correction", "known_error": "Seven anion vacancies' levels were 0.2 eV from measured ones on average."}, "notes": ["Charges from +2 to 0 were calculated, in a supercell of 64 atoms whose images lie 10.1 Å apart. There, at one mean-value k-point, away from Γ, VASP relaxed seven defect structures with PBEsol, and then, with r²SCAN, the best at each charge that the defect held. A relaxation stops, often at its first step in the second functional, once it is predicted to gain under 4 meV more in the first or 8 meV in the second, and that gain is counted. One that runs out of steps may have up to 50 meV left. The size correction (after Kumagai and Oba) uses a static permittivity of 50 to 61 by axis.", "VASP then ran DD-RSH-CAM on three of the defect's structures and on the perfect cell, with the atoms held. Those are the states that were stable in r²SCAN or might become so, and the hybrid hasn't tested any other charge. The valence-band top is the perfect cell's highest level, moved by r²SCAN's step from its k-point to the true top, and the gap of 3.5 eV is DD-RSH-CAM's by our DFT code. These values leave out spin–orbit coupling, which hardly changes the ground state's gap. DD-RSH-CAM's share of exact exchange falls from 100% at short range to 16% at long range, which is the inverse of the crystal's electronic permittivity, and is half way between at 0.4 Å. Where a band edge is made of d levels whose shell isn't full, DD-RSH-CAM's gap can be far too wide: by 1 to 3 eV in the monoxides from MnO to NiO (Liu et al., 2020, J. Phys.: Condens. Matter 32, 015502). In our tests it is 0.7 eV too wide in TiO₂, whose shell is empty, and in LiCoO₂, whose cobalt has no moment, it is 6.5 eV where HSE06 gives 4.2.", "The remaining notes are on the crystal's structure and ground state.", "The gap in r²SCAN is typically 20 to 30% too narrow, by our tests."], "caution": "Some of these results are doubtful; see the notes after them.", "values": {"host_band_gap_eV": 3.47, "stable_charges": [2, 0], "further_charges_may_be_stable": true, "transition_levels": [{"charges": "+2/0", "above_valence_band_eV": 2.26, "below_conduction_band_eV": 1.2}]}, "structure": {"cell": {"a": 5.05, "c": 13.12}, "sites": [["Mo", "3a", 0, 0, 0], ["Te", "3b", 0, 0, 0.5], ["O", "18f", -0.0002, 0.3927, 0.2506]], "relaxed_in": "r²SCAN", "starting_structure": "a calculated one from the Alexandria database"}, "ground_state": {"method": "r²SCAN", "program": "our DFT code", "energy_above_hull_meV_per_atom": 56, "magnetic_order": "none"}, "notes_on_the_results": {"notes": ["As the Fermi level rises through the gap, the defect's charge goes from +2 to 0. (+2/0) lies 2.26 eV above the valence-band top and 1.20 eV below the conduction-band bottom. It takes more than one electron at once (negative U), and there the charge +1 lies 0.46 eV higher. No negative state was found to be stable in the gap.", "Counting from the valence-band top, the study from r²SCAN's energies, in HSE06's gap of 2.9 eV, has (+2/0) at 1.81 eV. That puts (+2/0) 1.06 eV below HSE06's conduction-band bottom.", "At a charge of +2, its nearest Mo (at first 1.90 Å away) moves about 0.3 Å outwards, and its nearest Te (at first 1.91 Å away) moves about 0.25 Å outwards. At a charge of 0, its nearest Mo (at first 1.90 Å away) moves about 0.3 Å outwards, and its nearest Te (at first 1.91 Å away) moves about 0.2 Å inwards.", "At a charge of +2, DD-RSH-CAM leaves a force of 1.2 eV/Å, net of any in the perfect cell, on an atom, so that state might gain up to some tenths of an eV by relaxing.", "No run was made at a negative charge, since the search stops where PBEsol shows no level of the defect's own for more electrons, so such a state isn't ruled out."]}, "run_times": {"this_property": ["Our DFT code, r²SCAN DFPT permittivity and Born charges with their ground state (8 atoms, 162 k-points, further k-points of its own for the field's response): 12 s on 16 vCPUs (AMD EPYC).", "Our DFT code, RPA@r²SCAN dielectric matrix at one q-point with its ground state (8 atoms, 9 k-points, 867 empty bands, 150 eV screening cutoff): 19 s on 4 vCPUs (Intel Xeon).", "Our DFT code, DD-RSH-CAM single point (8 atoms, 98 k-points): 28 s on 16 vCPUs (Intel Xeon).", "Our DFT code, DD-RSH-CAM's screened stand-in single point with band energies (8 atoms, 98 k-points, bands at 3 k-points): 54 s on 16 vCPUs (Intel Xeon).", "Our DFT code, r²SCAN single point (8 atoms, 98 k-points): 6 s on 4 vCPUs (Intel Xeon).", "Our DFT code, HSE06 single point with band energies (8 atoms, 98 k-points, bands at 3 k-points): 28 s on 16 vCPUs (Intel Xeon).", "Our DFT code, r²SCAN single point with band energies (8 atoms, 6×6×6 k-mesh, bands at 4 k-points): 7 s on 4 vCPUs (Intel Xeon).", "Our DFT code, r²SCAN DFPT Γ-point phonons, permittivity and Born charges with their ground state (8 atoms, 162 k-points, further k-points of its own for the field's response): 69 s on 16 vCPUs (Intel Xeon).", "pydefect, finite-size charge corrections, 9 runs: 2 to 3 s each on 4 vCPUs, summing to 20 s.", "Its runs, timed or not, include those on the perfect crystal, and the semilocal search for the defect's structures."]}}